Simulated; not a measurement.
{"formula": "Tl3YSc2Se6", "space_group": "C2/m", "property": "refractive index and optical absorption", "method": {"name": "r²SCAN+rVV10 by independent particles, moved to HSE06's gap, without excitons, local fields, phonons or spin–orbit coupling", "program": "dft", "known_error": "In our tests on 54 crystals with direct gaps over 1.2 eV, it missed the refractive index measured below the gap by 3% on average, while Abbe numbers were about a quarter too high, and absorption near the edge was often only half the measured."}, "notes": ["If p, d or f levels of Tl form a band edge, spin–orbit coupling mixes them, which can brighten a weak or forbidden transition, though not one that parity forbids, and can shrink the spread between polarisations.", "The onsets share the error of HSE06's gap. In our tests on 150 semiconductors to which it gave 1 to 4 eV, HSE06 missed the measured gap by 0.3 eV on average, and was up to about 1 eV too narrow in ionic ones.", "Coordinates of k are in the reciprocal axes of the conventional cell.", "The remaining notes are on the crystal's structure and ground state.", "Without spin–orbit coupling, a narrow gap in r²SCAN+rVV10 of a compound of Sb, Te, Hg or Tl can be too wide as well as too narrow."], "caution": "Some of these results are doubtful; see the notes after them.", "values": {"refractive_index_at_long_wavelengths": 2.86, "electronic_permittivity": 8.19, "refractive_index_at_589_nm": 3.22, "refractive_index_at_589_nm_by_polarisation": {"along a": 3.14, "along b": 3.15, "perpendicular to the ab plane": 3.38}, "birefringence_at_long_wavelengths": 0.143, "birefringence_at_589_nm": 0.24, "abbe_number": null, "onset_of_direct_absorption_at_1_per_μm_eV": 2.33, "onset_above_band_gap_eV": 1.06, "onset_of_direct_absorption_at_10_per_μm_eV": 2.96, "direct_absorption_at_589_nm_per_μm": 0.18, "efficiency_of_an_ideal_solar_cell_0.5_μm_thick_by_direct_absorption_percent": 8.1}, "structure": {"cell": {"a": 6.935, "b": 12.003, "c": 8.012, "beta": 106.75}, "sites": [["Tl", "2a", 0, 0, 0], ["Tl", "4g", 0, 0.3374, 0], ["Y", "2d", 0, 0.5, 0.5], ["Sc", "4h", 0, 0.1669, 0.5], ["Se", "4i", 0.2193, 0, 0.6968], ["Se", "8j", 0.24, 0.3268, 0.7005]], "relaxed_in": "r²SCAN+rVV10", "starting_structure": "a calculated one from the Alexandria database"}, "ground_state": {"method": "r²SCAN+rVV10", "program": "dft", "energy_above_hull_meV_per_atom": 6, "magnetic_order": "none"}, "notes_on_the_results": {"notes": ["Every transition is moved up by 0.38 eV, which makes the least direct gap 1.83 eV, as in HSE06. The band gap in HSE06 is 1.27 eV, and without phonons nothing is absorbed between the two.", "The transition across r²SCAN+rVV10's least direct gap, at the zone-boundary point k = (0, 0, 0.5), is forbidden or nearly so: its Kane energy 2|p|²/m is under 0.01 eV. The first transition at that point whose mean Kane energy is 1 eV or more lies 1.13 eV higher.", "Direct absorption that is under 1 per μm, but can still matter in a thick piece, begins at the least direct gap of 1.83 eV.", "Some polarisation reaches 1 per μm at 2.20 eV, and at 2.63 eV all of them do, a spread of 0.43 eV. The first polarisation lies perpendicular to the ab plane and the last along a, 87° apart.", "Up to 9 eV, the mean ε₂, smoothed by 0.1 eV, has peaks of 16 at 4.5 eV and 3.3 at 7.8 eV.", "Light of 589 nm lies above the direct gap, so the index there is the real part of a complex one, which we haven't tested and which can change fast with the wavelength. The mean index rises by 0.3646 from 656 to 486 nm, for an Abbe number of 6.1, which doesn't count, since the crystal absorbs at or near those wavelengths.", "Sunlight (AM1.5G) offers 36.8 mA/cm² above the band gap of 1.27 eV, of which a film 500 nm thick on a mirror, with no reflection at its front, absorbs 9.5 by direct transitions. With only the radiative loss of a perfect absorber with that gap, a film's efficiency would be 8.1%. With so indirect a gap a real film also absorbs with a phonon's help, as silicon does, and could be far more efficient.", "Spin–orbit coupling, which is left out, narrows the least direct gap by 0.25 eV, and may move the onsets by as much. The absorption at 589 nm could then be much stronger."]}, "run_times": {"this_property": ["HSE06 single point with band energies (12 atoms, 48 k-points, bands at 4 k-points): 38 s on 16 vCPUs (Intel Xeon).", "r²SCAN+rVV10 single point with independent-particle optics (12 atoms, 63 k-points, 157 bands, k·p interpolation between the k-points): 2.9 min on 4 vCPUs (Intel Xeon).", "r²SCAN+rVV10 single point with independent-particle optics (12 atoms, 63 k-points, 1 k-point for the optics, 34 empty bands): 46 s on 4 vCPUs (Intel Xeon).", "Together these used 25 vCPU-minutes."]}}